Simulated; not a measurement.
{"step": "CH2CNH* → CH2CN* + H*", "face": "CoSi₂(111)", "about": "Part of a network of reactions for the thermal atomic layer deposition of CoSi2 on itself. The slab was cut from the crystal at rev-vdW-DF2's lattice (a = 5.349 Å), and is 10.7 Å thick, with its lowest 50% of atoms held and Si outermost. In rev-vdW-DF2 it had the lowest surface energy of 18 endings of 9 low-index faces that aren't polar, each in its smallest cell, at chemical potentials midway between those of the film's equilibria with its two neighbouring solids. In rev-vdW-DF2's tests of this slab with Cl, CO and an adatom, a finer k-mesh than the energies' moved an energy of adsorption by up to 0.02 eV (1.6%), a wider cell (where the site was the same) by 0.01 eV (1.2%), and more held layers by 0.09 eV (7.5%), where the percentages are of those energies' mean size.", "method": "Plane-wave PAW DFT in our DFT code. rev-vdW-DF2 made the structures and vibrations, from starts that learned potentials proposed, and r²SCAN+rVV10, optB88-vdW and RPBE are single points on those structures. optB88-vdW is close kin to rev-vdW-DF2, so their agreement shows little, and RPBE has no dispersion, so it binds large fragments too weakly. A star marks what is adsorbed. Each fragment is alone in its cell on a clean face, where a film that grows is crowded and rough. Energies are electronic, with no zero-point energy unless they say so. The slab is Co36Si72, with its lowest 54 atoms held, in a cell of 1.12 nm² by 27.5 Å, with a dipole correction. Its k-mesh is 2×2 shifted for structures and 3×3 shifted for energies, which are extrapolated from a Gaussian smearing of 0.2 eV. Each energy had a search for lower electronic states. rev-vdW-DF2's also tested for a magnet, and the other methods have spin only where it found one. Wavenumbers are with the slab held still, so by the reduced mass the stretch of a bond to one of its atoms is too low, by up to about half where that atom is much the lighter. Reactants and products are each at their lowest found, and apart, from runs that aren't among those timed here. Free molecules and solids were relaxed in rev-vdW-DF2 too, in cells and meshes of their own, and each method has one cutoff for them and the slab. Atoms count as bonded within 1.22 times the sum of their covalent radii plus 0.1 Å, and hollows of different stacking aren't told apart.", "search": "The learned potential PET-MAD began 18 scans and 40 guesses with the bonds half made, and refined the lowest, which it also tried at 24 other places. Another learned potential climbed from 32 copies of the lowest tops. DFT tried 3 of the lowest paths, and a lower one may exist. Moves between sites and conformers are taken to be faster than the step. One calculator jumped between all these structures, which is the likely cause of any warning on its trajectory's energy.", "known_errors": ["Against 15 barriers of small molecules on Ru, Rh, Ir and NiAl, derived from measurements (three are those of functionals that match molecular beams, one of them RPBE), the mean absolute error was 0.41 eV (46% of the mean size) in rev-vdW-DF2, 0.50 (55%) in r²SCAN+rVV10, 0.35 (39%) in optB88-vdW and 0.16 (18%) in RPBE. On average rev-vdW-DF2 put the 7 from the gas 0.56 eV (77%) too low, the 5 splittings on the surface 0.29 eV (31%) too low and the 3 recombinations 0.28 eV (22%) too high. In rev-vdW-DF2, 29 differences between them of over 0.2 eV (0.87 on average) were 58% off, and 86% had the right sign. So rev-vdW-DF2 missed our pass mark (0.2 eV and 25%, with differences under 50% off and 85% right in sign). RPBE met it. Trends between faces are barely tested. No measured case had a halogen, a precursor or a large ligand, or was on Mo or a silicide.", "A random 162 steps were searched again on PET-MAD alone, about three times as hard and from another seed. In rev-vdW-DF2 its top was over 0.1 eV lower (about 14% of a typical barrier) in 24, and that much higher in 11. Only 10 of the lower ones were converged saddles that lead to the products, and those were at most 0.5 eV lower.", "As a test of the program alone, VASP made r²SCAN+rVV10 single points on the same structures for 1099 steps of smaller fragments without spin. Its barriers differed from our DFT code's by a mean 0.004 eV (0.6% of their mean size), and by at most 0.03."], "outcome": "The top is a saddle that was converged on DFT's forces, with a negative curvature along its mode. DFT relaxations from its two sides gave the structures before and after it. Those could stop at 0.05 eV/Å, so either may be a shelf and no true minimum.", "top_above_the_reactants_eV": {"rev-vdW-DF2": 1.43, "r²SCAN+rVV10": 1.68, "optB88-vdW": 1.43, "RPBE": 1.51, "range": "0.25 eV, 17% of their mean size (0.25 eV without RPBE)"}, "top_above_the_free_molecule_eV": {"rev-vdW-DF2": -0.79, "r²SCAN+rVV10": -0.9, "optB88-vdW": -0.68, "RPBE": 0.15, "range": "1.05 eV, 167% of their mean size (0.22 eV without RPBE)", "signs": "differ, but only by RPBE's"}, "reaction_energy_eV": {"rev-vdW-DF2": 0.6, "r²SCAN+rVV10": 0.51, "optB88-vdW": 0.6, "RPBE": 0.58, "range": "0.09 eV, 16% of their mean size (0.09 eV without RPBE)", "signs": "agree"}, "rates": {"about": "By transition-state theory, at kT/h over the highest in free energy of the top and the two sides, with no tunnelling, diffusion or count of equivalent paths. Where two fragments meet, a constant is per site, and is to be multiplied by both coverages. The adsorbate's atoms vibrate harmonically on a rigid slab, with imaginary modes and those under 50 cm⁻¹ raised to that, which understates the entropy of what is loosely bound.", "°C": [200, 300, 400], "forward": {"rev-vdW-DF2_zero_point_change_to_the_top_eV": -0.18, "rev-vdW-DF2_prefactor_over_the_top_at_300_°C_per_s": "4.6e+12", "log10_rate_constant_per_s": {"rev-vdW-DF2": [-0.6, 1.7, 3.4], "r²SCAN+rVV10": [-3.4, -0.5, 1.5], "optB88-vdW": [-0.7, 1.7, 3.3], "RPBE": [-1.5, 1.0, 2.8], "range": [2.8, 2.2, 1.9], "range_without_RPBE": [2.8, 2.2, 1.9]}}, "backward": {"rev-vdW-DF2_zero_point_change_to_the_top_eV": -0.03, "rev-vdW-DF2_prefactor_over_the_top_at_300_°C_per_s": "2.6e+12", "log10_rate_constant_per_s": {"rev-vdW-DF2": [3.9, 5.4, 6.5], "r²SCAN+rVV10": [0.3, 2.4, 3.9], "optB88-vdW": [3.9, 5.4, 6.4], "RPBE": [2.9, 4.6, 5.7], "range": [3.6, 3.0, 2.6], "range_without_RPBE": [3.6, 3.0, 2.6]}}, "from_the_gas": {"about": "Of an ideal gas that is trapped at every collision, and then either leaves or takes this step, on 15 sites a nm².", "collisions_per_site_and_s_at_10_Pa": [13000.0, 11000.0, 11000.0], "log10_chance_per_collision": {"rev-vdW-DF2": [0.0, 0.0, -0.1], "r²SCAN+rVV10": [0.0, 0.0, 0.0], "optB88-vdW": [0.0, -0.1, -0.3], "RPBE": [-6.6, -6.4, -6.3], "range": [6.6, 6.4, 6.3], "range_without_RPBE": [0.0, 0.1, 0.3]}}}, "in_rev-vdW-DF2": {"apart": {"CH2CNH*": "C to 1 Si; C to 1 Co and 2 Si; N to 1 Si", "CH2CN*": "C to 1 Si; C to 1 Co and 1 Si; N to 1 Co and 1 Si", "H*": "H to 1 Co and 1 Si"}, "along_the_path": {"before": {"eV_against_the_top_on_the_structures_mesh": -0.91, "parting_N5–H6_Å": 1.04, "bonded": "C to 1 Si; C to 1 Co and 1 Si; N to 1 Co and 1 Si"}, "top": {"eV_against_the_top_on_the_structures_mesh": 0.0, "parting_N5–H6_Å": 1.52, "bonded": "C to 1 Si; C to 1 Co and 1 Si; N to 1 Co and 1 Si"}, "after": {"eV_against_the_top_on_the_structures_mesh": -0.79, "parting_N5–H6_Å": 3.21, "bonded": "C to 1 Si; C to 1 Co and 1 Si; N to 1 Co and 1 Si; H to 1 Co and 1 Si"}}, "at_the_top": {"bonds_to_the_slab_Å": {"C1–Si(s)": [1.96], "C4–Si(s)": [1.95], "C4–Co(s)": [2.05], "N5–Si(s)": [1.8], "N5–Co(s)": [2.05]}, "own_bonds_Å": {"C1–H2": 1.1, "C1–H3": 1.1, "C1–C4": 1.5, "C4–N5": 1.35}, "bader_charge_e": -2.01, "bader_charges_e": {"C1": -0.55, "H2": 0.05, "H3": 0.04, "C4": -0.19, "N5": -1.42, "H6": 0.06}, "work_function_eV": {"clean": 5.15, "with_it": 4.78}, "d_band_centre_of_the_bonded_atoms_when_clean_eV": -1.26, "largest_move_of_a_slab_atom_Å": 0.5, "wavenumbers_cm-1": "1292i 193 284 380 455 486 545 560 701 906 936 1032 1053 1105 1298 1376 2965 3030", "structure_Å": "C1 0.00 0.00 1.76; H2 -0.90 0.00 2.39; H3 0.84 0.46 2.30; C4 0.30 -1.37 1.24; N5 -0.64 -2.32 1.04; H6 0.27 -3.49 0.68; Si(s) -0.27 0.96 0.07; Co(s) -0.20 -1.41 -0.74; Si(s) 1.87 -2.15 0.38; Si(s) -2.20 -2.46 0.14"}}, "notes": ["No barrier was sought between the gas and its adsorbed state."], "run_times": ["a search for a fragment's poses with the learned potential PET-MAD (114 atoms): 666 s on 16 vCPUs (Intel Xeon).", "a search for a step's saddles with the learned potential PET-MAD (114 atoms): 1,672 s on 16 vCPUs (AMD EPYC).", "rev-vdW-DF2 search for a saddle and its ends in our DFT code, with the learned potential PET-MAD choosing the steps, 2 runs (114 atoms): 492 to 1,287 s each on 16 vCPUs (AMD EPYC).", "rev-vdW-DF2 relaxation of a slab in our DFT code (108 atoms): 32 s on 16 vCPUs (AMD EPYC).", "rev-vdW-DF2 single point on a slab in our DFT code, with a search for lower electronic states, 3 runs (108 to 114 atoms): 19 to 245 s each on 16 vCPUs (AMD EPYC).", "r²SCAN+rVV10 single point on a slab in our DFT code, with a search for lower electronic states, 2 runs (108 to 114 atoms): 115 to 152 s each on 16 vCPUs (AMD EPYC).", "optB88-vdW single point on a slab in our DFT code, with a search for lower electronic states, 2 runs (108 to 114 atoms): 45 to 49 s each on 16 vCPUs (AMD EPYC).", "RPBE single point on a slab in our DFT code, with a search for lower electronic states, 2 runs (108 to 114 atoms): 34 to 62 s each on 16 vCPUs (AMD EPYC, Intel Xeon).", "searches for saddles and their ends with a learned potential, and not DFT (114 atoms): 14 s on one shared H100.", "rev-vdW-DF2 force constants of an adsorbate by finite differences in our DFT code (114 atoms): 618 s on 16 vCPUs (AMD EPYC)."]}